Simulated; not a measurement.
{"series": "Ru(0001) | one sheet of graphene | another conductor", "what_changes": "that conductor, and with it the match of the lattices", "about": "These values are gathered from the members' own records, and the series may have further members that aren't given here. A pair of members is compared in the methods that have both. The methods disagree on it if two put it in opposite orders, each by more than any stated margin, and it's otherwise too close to tell if one is within that margin. Signs are counted likewise. A percentage is null where the mean size is within the margin. Agreement between methods doesn't show that they're right.", "quantities": [{"quantity": "the specific resistance at 300 K, in fΩ m²", "methods_and_checks": [{"for": ["Cu(111)", "Mo(110)", "NiAl(110)", "Rh(111)", "Ru(0001)"], "about": "Landauer transmission at zero bias between perfect leads, by plane-wave DFT, with every method on one structure. The value is 1/G − (1/G₁ + 1/G₂)/2, where G₁ and G₂ are the ballistic conductances of the two leads alone. This method missed its lab check. On sharp joins of 27 pairs of elemental metals, the main method differed from the resistances measured in cold, mostly sputtered multilayers by a factor of 1.8 on average, with 16 too high, and several off by over threefold. A magnet counted by a quarter of the sum of its two spins' resistances. Without the 4 pairs that mix most in those samples the mean factor was 1.6. Where two pairs' measurements differ by over 75%, it ordered them rightly 83% of the time. Through a layer of h-BN it was many orders of magnitude under the one measurement, whose transferred sheet may not have been in clean contact. We found no usable measurement for a conducting liner, a residue or a compound's join."}, {"for": ["Co(0001)"], "about": "Landauer transmission at zero bias between perfect leads, by plane-wave DFT, with every method on one structure. The value is 1/G − (1/G₁ + 1/G₂)/2, where G₁ and G₂ are the ballistic conductances of the two leads alone. In a magnet each spin's resistance is found alone, and the two are combined in parallel. This method missed its lab check. On sharp joins of 27 pairs of elemental metals, the main method differed from the resistances measured in cold, mostly sputtered multilayers by a factor of 1.8 on average, with 16 too high, and several off by over threefold. A magnet counted by a quarter of the sum of its two spins' resistances. Without the 4 pairs that mix most in those samples the mean factor was 1.6. Where two pairs' measurements differ by over 75%, it ordered them rightly 83% of the time. Through a layer of h-BN it was many orders of magnitude under the one measurement, whose transferred sheet may not have been in clean contact. We found no usable measurement for a conducting liner, a residue or a compound's join."}], "members": [{"member": "Cu(111)", "note": "16:16:13 cells of Cu:C:Ru, with their closest rows (zigzag in the sheet) 0° and 14° apart and strains of up to 1.8%. Other forms, in r²SCAN: 4.39 (0.01 J/m² higher).", "r²SCAN": 3.9, "PBEsol": 3.36, "LAK": 4.45}, {"member": "Co(0001)"}, {"member": "Mo(110)", "note": "17:24:18 cells of Mo:C:Ru, with their closest rows (zigzag in the sheet) 5° and 29° apart and strains of up to 2.6%. The graphene is buckled or distorted, with its atoms 0.4 Å from its crystal's sites on average, and up to 0.7 Å. Other forms, in r²SCAN: 2.74 (0.02 J/m² higher).", "r²SCAN": 2.92, "PBEsol": 2.7, "LAK": 3.14}, {"member": "NiAl(110)", "note": "15:18:8 cells of Ru:C:NiAl, with their closest rows (zigzag in the sheet) 18° and 19° apart and strains of up to 2.6%.", "r²SCAN": 6.44, "PBEsol": 5.48, "LAK": 7.37}, {"member": "Rh(111)", "note": "13:16:13 cells of Ru:C:Rh, with their closest rows (zigzag in the sheet) 14° apart and strains of up to 0.8%. The graphene is buckled or distorted, with its atoms 0.4 Å from its crystal's sites on average, and up to 0.5 Å. Other forms, in r²SCAN: 2.05 (0.01 J/m² higher).", "r²SCAN": 2.13, "PBEsol": 1.97, "LAK": 2.31}, {"member": "Ru(0001)", "note": "13:16:13 cells of Ru:C:Ru, with their closest rows (zigzag in the sheet) 14° apart and strains of up to 0.5%. The graphene is buckled or distorted, with its atoms 0.3 Å from its crystal's sites on average, and up to 0.5 Å.", "r²SCAN": 2.42, "PBEsol": 2.24, "LAK": 2.63}]}, {"quantity": "the work of adhesion (the least, where several interfaces were parted), in J/m²", "methods_and_checks": ["Plane-wave DFT, at 0 K, with the other methods as single points. Works of adhesion missed our lab check, on 12 similar pairs, nearly all with Cu. Clean cells at 0 K differed from the measurements, most of which were made hot, by 99% of their size on average (10 too high)."], "members": [{"member": "Cu(111)", "note": "16:16:13 cells of Cu:C:Ru, with their closest rows (zigzag in the sheet) 0° and 14° apart and strains of up to 1.8%.", "r²SCAN+rVV10": 0.69, "rev-vdW-DF2": 0.54, "vdW-DF-cx": 0.65}, {"member": "Co(0001)"}, {"member": "Mo(110)", "note": "17:24:18 cells of Mo:C:Ru, with their closest rows (zigzag in the sheet) 5° and 29° apart and strains of up to 2.6%. The graphene is buckled or distorted, with its atoms 0.4 Å from its crystal's sites on average, and up to 0.7 Å.", "r²SCAN+rVV10": 1.28, "rev-vdW-DF2": 1.1, "vdW-DF-cx": 1.33}, {"member": "NiAl(110)", "note": "15:18:8 cells of Ru:C:NiAl, with their closest rows (zigzag in the sheet) 18° and 19° apart and strains of up to 2.6%.", "r²SCAN+rVV10": 0.54, "rev-vdW-DF2": 0.47, "vdW-DF-cx": 0.53}, {"member": "Rh(111)", "note": "13:16:13 cells of Ru:C:Rh, with their closest rows (zigzag in the sheet) 14° apart and strains of up to 0.8%. The graphene is buckled or distorted, with its atoms 0.4 Å from its crystal's sites on average, and up to 0.5 Å.", "r²SCAN+rVV10": 1.35, "rev-vdW-DF2": 1.15, "vdW-DF-cx": 1.4}, {"member": "Ru(0001)", "note": "13:16:13 cells of Ru:C:Ru, with their closest rows (zigzag in the sheet) 14° apart and strains of up to 0.5%. The graphene is buckled or distorted, with its atoms 0.3 Å from its crystal's sites on average, and up to 0.5 Å.", "r²SCAN+rVV10": 1.39, "rev-vdW-DF2": 1.2, "vdW-DF-cx": 1.44}]}]}